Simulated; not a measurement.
{"formula": "MnHfTaO6", "space_group": "P4_2nm", "property": "relaxed structure and formation energy", "method": {"name": "r²SCAN+U (U = 1.7 eV on Mn)", "program": "dft", "known_error": "On oxides and halides with a U in our tests, it missed measured formation enthalpies by 0.03 eV per atom and volumes by 1% on average. Its competing phases and elements may have used any of our builds. Put on one zero, their energies agreed within 0.13 meV per atom in nine of ten, but about one magnetic run in fifty ended in another state."}, "notes": ["A learned potential took the relaxation's first steps, and DFT finished it. No distortion of lower symmetry was looked for, except any that an order of spins or orbitals brings, so the crystal may be unstable against one.", "The values with spin–orbit coupling rest on a further run, with no atom moved and the spins started along c. All the others leave it out.", "The hull is built from a list of measured and predicted phases of these elements, in the same method. Most of those were relaxed by a learned potential and then loosely by DFT, which in a few left the potential's cell as it was.", "The energies of the metals with a U, and of O₂, F₂ and Cl₂, each have a shift that is fitted to measured formation enthalpies.", "A label such as O1 counts that element's sites, in the structure's order.", "Our list of phases has no other structure of this formula, so none was compared.", "Its gap is called direct or indirect in the zone of the magnetic cell, which is twice as large as the crystal's primitive cell and folds its bands.", "In our tests on oxides, the gap in r²SCAN with a U missed measured ones by 0.5 eV on average, and was about as often too wide as too narrow.", "r²SCAN+U can choose the wrong magnetic order, or give one to a crystal that really has none."], "caution": "Some of these results are doubtful; see the notes after them.", "structure": {"cell": {"a": 4.782, "c": 9.186}, "sites": [["Mn", "2a", 0, 0, 0], ["Hf", "2a", 0, 0, 0.3327], ["Ta", "2a", 0, 0, 0.6655], ["O", "4c", 0.1899, 0.1899, 0.5096], ["O", "4c", 0.1883, 0.1883, 0.8368], ["O", "4c", 0.1994, 0.1994, 0.1625]], "relaxed_in": "r²SCAN+U (U = 1.7 eV on Mn)", "before_relaxation": {"source": "a calculated one from the Alexandria database", "space_group": "P4_2nm", "cell": {"a": 4.83, "c": 9.262}, "sites": [["Mn", "2a", 0, 0, 0], ["Hf", "2a", 0, 0, 0.3327], ["Ta", "2a", 0, 0, 0.6652], ["O", "4c", 0.189, 0.189, 0.5086], ["O", "4c", 0.1896, 0.1896, 0.8351], ["O", "4c", 0.1994, 0.1994, 0.1641]]}}, "values": {"formation_energy_eV_per_atom": -3.07, "energy_above_hull_meV_per_atom": 39, "band_gap_eV": 1.26, "gap_is_direct": true, "least_direct_gap_eV": 1.26, "density_g_per_cm3": 8.07, "volume_Å3_per_atom": 11.67, "magnetic_order": "antiferromagnetic", "kind_of_order_is_decided_in_this_method": true, "net_moment_μB_per_formula_unit": 0.0, "formation_energy_with_spin_orbit_eV_per_atom": -3.067, "band_gap_with_spin_orbit_eV": 1.24, "dimensions_of_bonding": 3, "is_polar": true, "nearest_neighbours_Å": {"Ta–O": 1.92, "Mn–O": 1.97, "Hf–O": 2.06}, "neighbours": {"Mn": "6 O (2 at 1.97, 2 at 2.01 and 2 at 2.10 Å) [MnO₆ octahedron, angles 81 to 98°]", "Hf": "6 O (2 at 2.06, 2 at 2.07 and 2 at 2.11 Å) [HfO₆ octahedron, angles 77 to 101°]", "Ta": "6 O (2 at 1.92, 2 at 2.02 and 2 at 2.03 Å) [TaO₆ octahedron, angles 78 to 99°]", "O1": "1 Ta at 1.92 Å, 1 Hf at 2.07 Å and 1 Mn at 2.10 Å", "O2": "1 Mn at 1.97 Å, 1 Ta at 2.02 Å and 1 Hf at 2.11 Å", "O3": "1 Mn at 2.01 Å, 1 Ta at 2.03 Å and 1 Hf at 2.06 Å"}, "shortest_distances_of_other_pairs_Å": {"Mn–Hf": 3.06, "Hf–Ta": 3.06, "Mn–Ta": 3.07}, "lowest_mixture_of_other_formulas": [{"formula": "MnTaO4", "space_group": "P-1", "share_of_atoms": 0.667, "formation_energy_eV_per_atom": -2.714, "structure_is_from": "the Materials Project"}, {"formula": "HfO2", "space_group": "P2_1/c", "share_of_atoms": 0.333, "formation_energy_eV_per_atom": -3.9, "structure_is_from": "the Materials Project"}], "energy_above_that_mixture_meV_per_atom": 39}, "notes_on_the_results": {"notes": ["Through its 6 O, Mn shares edges with 1 Hf and 1 Ta, and corners with 4 Hf and 4 Ta. Through its 6 O, Hf shares edges with 1 Mn and 1 Ta, and corners with 4 Mn and 4 Ta. Through its 6 O, Ta shares edges with 1 Mn and 1 Hf, and corners with 4 Mn and 4 Hf.", "The formation energy is relative to Mn's fitted energy, hcp Hf, bcc Ta and O₂'s fitted energy.", "Occupations of the d shells' natural orbitals, out of 1 for each spin, with U = 1.7 eV on Mn: Mn, majority 1.00, 0.99 × 2, 0.98, 0.45 and minority 0.23, 0.15, 0.06 × 3.", "The electrons with a U may settle in several states, and this is the lowest that a search found in this cell."]}, "run_times": {"relaxation_and_ground_state": ["The learned potential PET-OMat, first guess at the structure, which DFT may not use (18 atoms): 15 s on 4 vCPUs (AMD EPYC).", "r²SCAN+U single point, 10 runs (spin-polarised): from 22 s (18 atoms, 75 k-points) to 53 s (18 atoms, 192 k-points) on 4 vCPUs (AMD EPYC), summing to 5.5 min.", "r²SCAN+U single point, 8 runs (spin-polarised): from 22 s (36 atoms, 75 k-points, light settings) to 60 s (36 atoms, 96 k-points) on 16 vCPUs (AMD EPYC), summing to 5.2 min.", "r²SCAN+U search for the lowest filling of the orbitals, 2 runs (spin-polarised, light settings): 13 s (18 atoms, 18 k-points) and 33 s (36 atoms, 12 k-points) on 4 vCPUs (AMD EPYC).", "r²SCAN+U relaxation (18 atoms, 100 k-points, spin-polarised, 6 steps): 23 s on 16 vCPUs (AMD EPYC).", "r²SCAN+U single point with band energies, 4 runs (36 atoms, spin-polarised): from 32 s (16 k-points, bands at 12 k-points) to 2.3 min (96 k-points, bands at 75 k-points) on 16 vCPUs (AMD EPYC), summing to 5.4 min.", "r²SCAN+U+SOC single point with band energies (36 atoms, 16 k-points, bands at 12 k-points): 5.4 min on 16 vCPUs (AMD EPYC).", "Together these used 4.8 vCPU-hours."]}}